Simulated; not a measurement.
{"material": "amorphous SiO₂/largely crystalline HfO₂ with an oxide layer of 75% Ti and 25% Li", "family": "dipole layers between amorphous silica and largely crystalline hafnia", "design": {"dopant": "Li", "codopant": "Ti", "share": 75}, "added_cations_1e14_per_cm2": {"Li": 1.81, "Ti": 5.44}, "method": "Learned potentials made this structure. NEP89 quenched the two films, and PET-MAD relaxed them, and then, with every mass set to 25 u, melted the middle of the stack at 5000 K, held it at 3200 K for 4.5 ps, cooled it to 1400 K in 9 ps and then to 100 K, and relaxed it. r²SCAN at 500 eV (PAW, Γ point, dipole correction) then relaxed it for up to 12 steps, towards 0.12 eV/Å. Atoms tagged 0 stayed where the potentials put them, and those tagged 2 moved as one body. The undoped stacks' and crystalline oxides' values were calculated beforehand in the DFT code, with the same PAW files. A threshold shift is the vacuum step of a blank, which is the same stack with a layer of HfO₂, less this stack's.", "check_against_measurements": "This method missed its check: for six elements, differences between mean shifts were 0.32 V off, where 0.25 was allowed and predicting no change gives 0.44. That supports a large change's direction, and not its size. The other quantities are unchecked. No measured shift was compared for Li. Measured with Ti alone, in other stacks: about +0.25 V for 1 nm of its oxide (Maeng et al., Applied Physics Letters 96, 082905, 2010).", "limits": "There is no silicon channel, gate metal or fixed charge, and the layer was put at the interface by hand. The potentials have no explicit long-range electrostatics. PET-MAD's energies favour large dipoles more than r²SCAN's do, so it probably exaggerates differences between layers. The slab's free faces can set its gap. The melt's height is fixed by an assumed volume for each oxide, which the added thickness mostly repeats.", "note": "This is one small glass. Its step scatters from glass to glass by 0.6 to 1.2 V, depending on the layer, so only the mean of many is a prediction. A state's shares are as the DFT code divides it among the atoms, and another division would give other shares.", "zero_of_the_shifts": "The blank only adds HfO₂ to HfO₂, which should shift nothing, yet its vacuum step lies 0.26 ± 0.05 V from that of the stack with no layer, for an unknown cause. So the zero of these shifts is unsure by about that much, and those from the blank were mostly more negative than the measured ones.", "threshold_shift_of_all_cells_V": {"mean": -0.454, "standard_error": 0.077, "cells": 128, "mean_from_the_stack_with_no_layer": -0.189}, "r2SCAN": {"vacuum_step_hafnia_less_silica_eV": -0.473, "slab_gap_eV": 3.221, "highest_filled_state_shares": {"Si": 0.0, "O": 0.95, "Hf": 0.04, "Ti": 0.01, "Li": 0.0}, "lowest_empty_state_shares": {"Si": 0.01, "O": 0.19, "Hf": 0.01, "Ti": 0.8, "Li": 0.0}, "threshold_shift_V": -1.393, "largest_force_left_eV_per_angstrom": 0.053, "dopants": {"Li": {"effective_coordination_number": 3.97, "oxygen_bond_angstrom": 2.018, "share_of_its_oxygens_on_Si": 0.5, "share_of_its_oxygens_on_Hf": 0.75}, "Ti": {"effective_coordination_number": 4.8, "oxygen_bond_angstrom": 1.902, "share_of_its_oxygens_on_Si": 0.31, "share_of_its_oxygens_on_Hf": 0.65}}, "Si_O_Si_bridges": 40, "oxygens_on_one_Si": 16, "O_O_bonds": 0}, "structure_from_the_learned_potentials": {"cell_angstrom": [10.5, 10.5, 29.0], "elements": "Si O O O O Si O Si O O O O O O O O Si O O O O Si Si O Si Si Si Si O O O O O O O O O Si O O O Si Si O O O Si O Si Si Si Si O O Si O O O O O O O Si Si O O Si Si O Si O O O O O O O Hf O O O O O O Hf Hf Hf Hf Hf Hf Hf O O Hf Hf Hf Hf Hf Hf Hf Hf Hf Hf O O O O O Hf O O O Hf O O Hf O O O O O O O O O O O O O Hf O O Hf O O O O O Hf O O O O O Ti O O Ti Ti O O Ti O Li O O O O O Ti O Li O O Ti", "tags": "000001100110010111111111100010001000000110111110011101001001010011111110221112121112121112222121111112212212211121221112221222122211222211122112111111111111111111111", "positions_angstrom": [[9.438, 1.567, 7.587], [3.667, 6.087, 7.746], [10.252, 8.343, 5.966], [7.912, 2.169, 7.74], [0.241, 3.894, 8.868], [9.417, 7.635, 12.742], [7.386, 2.67, 12.197], [0.986, 3.529, 7.495], [6.335, 0.138, 7.501], [3.774, 3.116, 18.308], [5.695, 9.366, 10.442], [3.45, 8.221, 9.27], [4.907, 9.695, 5.61], [1.505, 2.466, 10.831], [9.073, 8.654, 8.466], [1.489, 4.164, 13.116], [0.124, 4.854, 13.728], [7.87, 10.493, 11.347], [0.341, 4.917, 11.07], [3.899, 0.396, 14.407], [9.691, 9.203, 13.119], [6.004, 7.832, 10.815], [9.192, 0.032, 12.3], [7.961, 7.492, 13.53], [9.827, 4.795, 9.822], [6.342, 1.71, 7.857], [2.511, 9.424, 8.68], [1.383, 8.343, 6.17], [0.701, 0.334, 14.976], [2.467, 2.821, 7.617], [5.47, 8.047, 7.55], [5.261, 2.635, 7.04], [5.452, 0.634, 12.217], [9.355, 0.16, 6.806], [1.267, 4.969, 6.821], [10.402, 2.577, 6.731], [9.43, 6.233, 9.206], [3.481, 10.419, 6.021], [10.253, 1.352, 8.981], [1.841, 10.435, 9.763], [5.222, 6.643, 9.877], [2.72, 5.62, 6.5], [0.09, 6.39, 16.126], [8.464, 4.007, 10.156], [6.159, 1.415, 9.583], [6.29, 9.682, 14.414], [1.615, 3.977, 11.495], [7.583, 8.795, 6.221], [6.082, 9.27, 6.686], [6.308, 0.356, 10.862], [5.441, 0.463, 13.856], [8.957, 7.65, 9.736], [2.229, 6.995, 5.736], [10.439, 0.544, 11.455], [9.071, 9.065, 6.877], [2.196, 9.582, 5.451], [0.236, 1.016, 17.826], [1.453, 8.596, 7.776], [3.56, 4.339, 5.833], [7.461, 7.569, 10.26], [3.37, 10.364, 7.662], [9.739, 7.83, 11.137], [4.518, 7.212, 8.559], [3.714, 2.834, 6.52], [8.963, 0.982, 13.631], [4.976, 4.991, 13.238], [9.629, 0.667, 15.155], [7.332, 4.003, 11.319], [0.265, 5.01, 15.347], [0.788, 1.115, 10.223], [7.113, 4.571, 14.867], [3.457, 1.497, 5.59], [0.325, 9.87, 21.522], [3.829, 2.096, 21.73], [9.44, 3.844, 13.467], [2.302, 9.642, 16.898], [5.504, 0.761, 19.815], [7.328, 0.623, 23.111], [5.666, 8.738, 19.842], [7.324, 9.869, 21.524], [1.98, 3.568, 19.929], [7.244, 6.273, 17.973], [9.163, 7.213, 16.082], [5.576, 7.03, 23.542], [8.957, 7.48, 18.307], [3.827, 0.622, 23.11], [9.049, 2.241, 18.075], [7.263, 10.208, 19.388], [2.032, 7.735, 17.902], [2.076, 8.461, 22.007], [9.077, 3.214, 22.026], [9.075, 4.588, 23.496], [2.078, 1.773, 23.546], [7.854, 2.82, 14.139], [5.577, 8.46, 22.006], [0.325, 10.181, 19.395], [1.915, 2.273, 18.175], [7.431, 4.837, 19.506], [7.475, 8.476, 15.418], [3.952, 4.782, 19.375], [3.879, 9.983, 19.299], [7.326, 5.88, 23.121], [3.826, 5.88, 23.121], [6.1, 1.8, 14.484], [9.076, 7.029, 23.542], [5.575, 9.834, 23.474], [7.22, 8.722, 17.706], [2.074, 4.588, 23.495], [5.577, 3.212, 22.027], [2.492, 2.046, 16.23], [3.028, 4.662, 11.07], [2.171, 0.742, 19.494], [0.326, 5.879, 23.12], [1.363, 7.364, 15.964], [3.824, 4.62, 21.542], [0.327, 0.623, 23.11], [9.127, 6.05, 19.748], [9.05, 2.034, 15.843], [9.054, 3.468, 19.865], [0.325, 4.621, 21.54], [5.576, 4.588, 23.495], [7.327, 4.622, 21.54], [2.059, 8.742, 19.783], [0.327, 2.098, 21.731], [9.079, 9.833, 23.475], [2.075, 7.029, 23.54], [5.762, 3.5, 19.774], [3.826, 7.344, 21.725], [0.325, 7.343, 21.723], [9.077, 8.459, 22.007], [8.912, 8.765, 19.87], [0.309, 3.519, 17.963], [2.078, 3.212, 22.027], [9.077, 1.772, 23.548], [7.326, 7.343, 21.724], [7.328, 2.098, 21.732], [10.371, 6.453, 13.297], [4.362, 0.657, 17.659], [0.401, 4.878, 19.418], [5.579, 1.772, 23.549], [2.077, 9.835, 23.475], [0.14, 8.701, 18.022], [9.04, 0.76, 19.593], [3.822, 9.868, 21.522], [4.684, 5.289, 11.512], [5.618, 3.257, 16.686], [4.03, 8.183, 18.071], [2.477, 0.377, 15.621], [6.396, 4.834, 16.636], [7.804, 3.951, 17.674], [7.184, 1.28, 17.985], [6.515, 6.019, 13.687], [5.59, 6.123, 19.912], [4.428, 2.492, 15.418], [7.526, 5.322, 12.258], [0.103, 6.161, 17.762], [4.848, 5.637, 17.619], [5.822, 4.163, 10.691], [6.256, 6.826, 15.412], [5.65, 7.285, 18.488], [5.505, 7.174, 12.199], [0.335, 9.13, 16.106], [8.949, 9.863, 15.789], [2.275, 5.973, 19.037], [5.41, 1.996, 18.275]]}, "structure_after_r2SCAN": {"cell_angstrom": [10.5, 10.5, 29.0], "elements": "Si O O O O Si O Si O O O O O O O O Si O O O O Si Si O Si Si Si Si O O O O O O O O O Si O O O Si Si O O O Si O Si Si Si Si O O Si O O O O O O O Si Si O O Si Si O Si O O O O O O O Hf O O O O O O Hf Hf Hf Hf Hf Hf Hf O O Hf Hf Hf Hf Hf Hf Hf Hf Hf Hf O O O O O Hf O O O Hf O O Hf O O O O O O O O O O O O O Hf O O Hf O O O O O Hf O O O O O Ti O O Ti Ti O O Ti O Li O O O O O Ti O Li O O Ti", "tags": "000001100110010111111111100010001000000110111110011101001001010011111110221112121112121112222121111112212212211121221112221222122211222211122112111111111111111111111", "positions_angstrom": [[9.438, 1.567, 7.587], [3.667, 6.087, 7.746], [10.252, 8.343, 5.966], [7.912, 2.169, 7.74], [0.241, 3.894, 8.868], [9.513, 7.766, 12.678], [7.435, 2.811, 12.206], [0.986, 3.529, 7.495], [6.335, 0.138, 7.501], [3.983, 3.463, 18.195], [5.727, 9.457, 10.414], [3.45, 8.221, 9.27], [4.907, 9.695, 5.61], [1.574, 2.525, 10.778], [9.073, 8.654, 8.466], [1.567, 4.253, 13.07], [0.24, 5.016, 13.685], [7.914, 10.602, 11.306], [0.365, 4.946, 11.045], [4.002, 0.519, 14.299], [9.727, 9.339, 13.075], [6.033, 7.924, 10.792], [9.22, 0.172, 12.273], [8.05, 7.617, 13.43], [9.835, 4.8, 9.816], [6.342, 1.71, 7.857], [2.511, 9.424, 8.68], [1.383, 8.343, 6.17], [0.812, 0.631, 14.834], [2.467, 2.821, 7.617], [5.47, 8.047, 7.55], [5.261, 2.635, 7.04], [5.518, 0.792, 12.167], [9.355, 0.16, 6.806], [1.267, 4.969, 6.821], [10.402, 2.577, 6.731], [9.43, 6.233, 9.206], [3.481, 10.419, 6.021], [10.253, 1.352, 8.981], [1.853, 10.454, 9.751], [5.284, 6.704, 9.861], [2.72, 5.62, 6.5], [0.291, 6.677, 16.006], [8.471, 4.015, 10.121], [6.159, 1.477, 9.551], [6.457, 9.885, 14.311], [1.668, 4.038, 11.451], [7.583, 8.795, 6.221], [6.082, 9.27, 6.686], [6.349, 0.443, 10.83], [5.548, 0.643, 13.803], [8.988, 7.665, 9.733], [2.229, 6.995, 5.736], [10.486, 0.658, 11.45], [9.071, 9.065, 6.877], [2.196, 9.582, 5.451], [0.445, 1.358, 17.688], [1.453, 8.596, 7.776], [3.56, 4.339, 5.833], [7.505, 7.655, 10.293], [3.37, 10.364, 7.662], [9.83, 7.933, 11.076], [4.518, 7.212, 8.559], [3.714, 2.834, 6.52], [9.006, 1.16, 13.574], [5.049, 5.109, 13.204], [9.745, 0.916, 15.07], [7.346, 4.106, 11.286], [0.47, 5.261, 15.283], [0.83, 1.168, 10.2], [7.241, 4.826, 14.758], [3.457, 1.497, 5.59], [0.543, 10.266, 21.392], [4.047, 2.492, 21.6], [9.518, 4.042, 13.474], [2.467, 9.989, 16.78], [5.713, 1.128, 19.716], [7.546, 1.019, 22.981], [5.882, 9.107, 19.709], [7.542, 10.265, 21.394], [2.201, 3.939, 19.791], [7.429, 6.614, 17.856], [9.354, 7.481, 15.941], [5.794, 7.426, 23.412], [9.168, 7.825, 18.188], [4.045, 1.018, 22.979], [9.259, 2.588, 17.969], [7.476, 10.576, 19.265], [2.245, 8.075, 17.771], [2.294, 8.857, 21.876], [9.295, 3.61, 21.896], [9.293, 4.984, 23.365], [2.296, 2.169, 23.416], [7.917, 3.026, 14.124], [5.795, 8.856, 21.876], [0.539, 10.532, 19.254], [2.131, 2.616, 18.034], [7.642, 5.192, 19.381], [7.643, 8.707, 15.34], [4.145, 5.142, 19.252], [4.083, 10.344, 19.184], [7.544, 6.276, 22.991], [4.044, 6.276, 22.99], [6.166, 1.986, 14.456], [9.294, 7.425, 23.411], [5.793, 10.23, 23.343], [7.404, 9.036, 17.561], [2.292, 4.984, 23.365], [5.795, 3.608, 21.897], [2.711, 2.352, 16.086], [3.056, 4.758, 11.005], [2.378, 1.106, 19.362], [0.544, 6.275, 22.989], [1.552, 7.664, 15.834], [4.042, 5.016, 21.411], [0.545, 1.019, 22.979], [9.329, 6.417, 19.624], [9.175, 2.282, 15.756], [9.269, 3.839, 19.74], [0.543, 5.017, 21.41], [5.794, 4.984, 23.365], [7.545, 5.018, 21.41], [2.266, 9.111, 19.641], [0.545, 2.494, 21.601], [9.297, 10.229, 23.344], [2.293, 7.425, 23.41], [5.969, 3.871, 19.654], [4.044, 7.74, 21.594], [0.543, 7.739, 21.593], [9.295, 8.855, 21.876], [9.113, 9.137, 19.724], [0.522, 3.858, 17.842], [2.296, 3.608, 21.896], [9.295, 2.168, 23.418], [7.544, 7.739, 21.593], [7.546, 2.494, 21.602], [10.5, 6.607, 13.217], [4.564, 1.006, 17.569], [0.606, 5.223, 19.29], [5.797, 2.168, 23.418], [2.295, 10.231, 23.345], [0.347, 9.029, 17.897], [9.257, 1.127, 19.471], [4.04, 10.264, 21.391], [4.713, 5.369, 11.491], [5.822, 3.592, 16.579], [4.229, 8.544, 17.955], [2.59, 0.683, 15.478], [6.574, 5.179, 16.539], [8.018, 4.3, 17.55], [7.385, 1.637, 17.886], [6.593, 6.218, 13.604], [5.79, 6.493, 19.806], [4.591, 2.814, 15.356], [7.561, 5.468, 12.148], [0.296, 6.491, 17.643], [5.027, 5.977, 17.518], [5.836, 4.232, 10.659], [6.392, 7.058, 15.32], [5.846, 7.644, 18.385], [5.518, 7.3, 12.178], [0.519, 9.405, 15.965], [9.108, 10.105, 15.724], [2.473, 6.338, 18.92], [5.609, 2.352, 18.194]]}, "run_times": ["melt and quench of 2 cells with the learned potential PET-MAD, 64 runs (165 atoms): 2,270 to 5,485 s each on 4 vCPUs (AMD EPYC, Intel Xeon).", "r²SCAN relaxation, 128 runs (165 atoms): 124 to 843 s each on 16 vCPUs (AMD EPYC, Intel Xeon).", "HSE06 single point, 4 runs (165 atoms): 485 to 1,230 s each on 16 vCPUs (AMD EPYC, Intel Xeon)."]}